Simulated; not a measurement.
{"formula": "Y2NiRh4P3", "space_group": "P-4m2", "property": "plasma frequency and Fermi velocity", "method": {"name": "r²SCAN", "program": "The DFT code and BoltzTraP2 26.3.1", "known_error": "In our tests on 28 metals, its plasma frequencies missed the measured ones by 13% in the median and were mostly too high, most of all in the magnets Fe and FeSn, at 1.7 and 2.6 times the measured."}, "notes": ["BoltzTraP2 interpolated the bands from 135 irreducible k-points. The sums over the Fermi surface are at 300 K, without spin–orbit coupling. The plasma frequency is Drude's, unscreened. All electrons are taken to have one mean free path λ, which isn't calculated. Correlations that make electrons heavier are left out.", "These are the figures of the magnetic order that is given, and can change much with that order.", "The remaining notes are on the crystal's structure and ground state.", "r²SCAN can give a metal moments that are too large, or that the real one lacks, and can choose the wrong order."], "caution": "The crystal's structure or ground state is in some doubt; see the notes after the results.", "structure": {"cell": {"a": 4.03, "c": 9.691}, "sites": [["Y", "2g", 0, 0.5, 0.2423], ["Ni", "1a", 0, 0, 0], ["Rh", "1c", 0.5, 0.5, 0.5], ["Rh", "1d", 0, 0, 0.5], ["Rh", "2g", 0, 0.5, 0.8714], ["P", "1b", 0.5, 0.5, 0], ["P", "2g", 0, 0.5, 0.6384]], "relaxed_in": "r²SCAN", "starting_structure": "a calculated one from the Alexandria database"}, "values": {"plasma_frequency_eV": 2.68, "rms_fermi_velocity_1e5_m_per_s": 2.82, "resistivity_times_mean_free_path_1e-16_ohm_m2": 22.1, "lowest_plasma_frequency_eV": 2.15, "highest_plasma_frequency_eV": 2.91, "resistivity_times_mean_free_path_along_best_axis_1e-16_ohm_m2": 19.2, "resistivity_times_mean_free_path_along_worst_axis_1e-16_ohm_m2": 31.4, "spin_polarisation_of_current_percent": 27}, "ground_state": {"method": "r²SCAN", "program": "dft", "energy_above_hull_meV_per_atom": 63, "magnetic_order": "ferromagnetic", "kind_of_order_is_decided_in_this_method": false}, "notes_on_the_results": {"notes": ["The plasma frequency is 2.91 eV in the ab plane and 2.15 along c, with a root mean square of 2.68.", "The resistivity times λ is 19.2 × 10⁻¹⁶ Ω m² in the ab plane and 31.4 along c, with a harmonic mean of 22.1.", "The mean plasma frequency is 2.14 eV for the majority spin and 1.63 eV for the minority spin, which add in squares. In these sums the two spins have 0.18 and 0.37 states per eV and atom, with root-mean-square velocities of 3.93 and 2.08 × 10⁵ m/s. With one relaxation time, the current's spin polarisation is 27%, in favour of the majority spin.", "The remaining notes are on the crystal's structure and ground state.", "The magnetic order is undecided, since the lowest states are too close to rank with confidence."]}, "run_times": {"this_property": ["r²SCAN single point with band energies, 3 runs (10 atoms, 864 k-points, spin-polarised): from 18 s (bands at 60 k-points) to 46 s (bands at 320 k-points) on 16 vCPUs (AMD EPYC), summing to 93 s.", "BoltzTraP2, band interpolation and Boltzmann transport, 2 runs (10 atoms, 15 bands): 4 s (60 irreducible k-points) and 4 s (135 irreducible k-points) on 4 vCPUs (AMD EPYC).", "Together these used 25 vCPU-minutes."]}}